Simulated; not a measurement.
{"formula": "MgGe2Te3", "space_group": "Immm", "property": "band gap under pressure", "method": {"name": "r²SCAN+rVV10, from cells of slightly less and more volume with the shape and atoms relaxed, at 0 K", "program": "dft", "known_error": "In our tests of r²SCAN on nine mostly stiff crystals without moments, the gap's dE/d ln V was on average 1.0 eV from the measured one and its dE/dP 7 meV per GPa, though a soft crystal's error per GPa can be many times that."}, "notes": ["The slopes leave out spin–orbit coupling, which can change them."], "caution": "The crystal's structure or ground state is in some doubt; see the notes after the results.", "values": {"gap_slope_with_pressure_meV_per_GPa": -46.6, "gap_slope_with_log_volume_eV": 2.51, "least_direct_gap_slope_with_log_volume_eV": 2.37, "hydrostatic_bulk_modulus_GPa": 53.9}, "structure": {"cell": {"a": 4.228, "b": 5.926, "c": 12.592}, "sites": [["Mg", "2a", 0, 0, 0], ["Ge", "4i", 0, 0, 0.3343], ["Te", "2d", 0.5, 0, 0.5], ["Te", "4j", 0.5, 0, 0.1662]], "relaxed_in": "r²SCAN+rVV10", "starting_structure": "a calculated one from the Alexandria database"}, "ground_state": {"method": "r²SCAN+rVV10", "program": "dft", "energy_above_hull_meV_per_atom": 61, "band_gap_eV": 0.3, "band_gap_with_spin_orbit_eV": 0.23, "magnetic_order": "none"}, "notes_on_the_results": {"notes": ["With 1% less and more volume (steps of 0.01 in ln V), and the shape and atoms relaxed, the pressure changes by +0.55 and −0.53 GPa, which is a bulk modulus of 53.9 GPa. Each 1% of volume changes a by 0.32%, b by 0.34% and c by 0.34%.", "The r²SCAN+rVV10 gap changes by −25 meV when squeezed and by +25 meV when stretched, so dE/d ln V is 2.51 eV and dE/dP is −46.6 meV per GPa.", "The least direct gap changes by −24 meV when squeezed and by +24 meV when stretched, so its dE/d ln V is 2.37 eV and its dE/dP is −44.0 meV per GPa.", "The remaining notes are on the crystal's structure and ground state.", "In r²SCAN+rVV10, a gap as narrow as this crystal's is often half the real one, or less."]}, "run_times": {"this_property": ["r²SCAN+rVV10 relaxation in a fixed cell, 6 runs (6 atoms, 243 k-points): from 4 s (2 steps) to 6 s (1 step) on 16 vCPUs, summing to 31 s.", "r²SCAN+rVV10 single point with band energies, 3 runs (6 atoms, 144 k-points): from 4 s (bands at 166 k-points) to 12 s (bands at 140 k-points) on 16 vCPUs, summing to 24 s.", "Together these used 15 vCPU-minutes."]}}